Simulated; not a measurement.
{"formula": "K2VCl6", "space_group": "Immm", "property": "magnetic ordering temperature, exchange couplings and magnons", "method": {"name": "r²SCAN+U+rVV10 (U = 1 eV on V) fit to collinear orders' energies, with a classical Monte Carlo", "program": "The DFT code and UppASD 6.0.2", "known_error": "On oxides and fluorides with a U it was mostly too low, and came within a quarter of the measured ordering temperature for 7 of 9 in our first test but only 1 of 11 in a second, where it gave 0.1 to 2 times the measured one, and it was far too high for a ferromagnetic iodide."}, "notes": ["These values belong to the calculated collinear order, which may well not be the real one, and another order would have others.", "The couplings are from the energies of collinear orders, with the relaxed crystal held. 12 runs were made, in cells of up to 36 atoms. The k-meshes have 24 to 50 points.", "The Curie–Weiss temperature is much rougher than an ordering temperature, and can have the wrong sign where couplings compete.", "A coupling's neighbours are the number of such pairs that an atom of its first site has, on average.", "With the same couplings, quantum spins S would have mean-field and Curie–Weiss temperatures (S + 1)/S times as large as these classical ones.", "With a U the couplings and magnons may still be too strong. Classical spins order too low, which can hide that in the temperature.", "The remaining notes are on the crystal's structure and ground state.", "In our tests on five chlorides and bromides, the gap in r²SCAN with a U was up to 1.5 eV too narrow.", "r²SCAN+U+rVV10 can choose the wrong magnetic order, or give one to a crystal that really has none.", "A U can give moments to a compound with one d electron that really has none, as it does the metal SrVO₃, and VO₂, whose ions really pair.", "With a U, an order of the d orbitals can distort a crystal far more than it really does."], "caution": "The crystal's structure or ground state is in some doubt; see the notes after the results.", "structure": {"cell": {"a": 6.715, "b": 6.768, "c": 9.815}, "sites": [["K", "4i", 0, 0, 0.2507], ["V", "2b", 0, 0.5, 0.5], ["Cl", "4j", 0.5, 0, 0.2376], ["Cl", "8n", 0.2587, 0.2416, 0]], "relaxed_in": "r²SCAN+U+rVV10 (U = 1 eV on V)", "starting_structure": "a calculated one from the Materials Project"}, "values": {"curie_temperature_K": 1.9, "mean_field_temperature_K": 2.6, "curie_weiss_temperature_K": 2.6, "model_keeps_the_order": true, "magnon_bandwidth_meV": 3.4, "spin_wave_stiffness_meV_Å2": 8.3, "exchange_stiffness_pJ_per_m": 0.02, "mean_spins_with_what_they_induce_μB": {"V": 1.0}, "chief_couplings": [{"pair": "V–V", "distance_Å": 6.71, "neighbours": 2, "J_meV": -0.07}, {"pair": "V–V", "distance_Å": 6.77, "neighbours": 2, "J_meV": -0.01}, {"pair": "V–V", "distance_Å": 6.84, "neighbours": 8, "J_meV": 0.11}]}, "ground_state": {"method": "r²SCAN+U+rVV10", "program": "dft", "energy_above_hull_meV_per_atom": 0, "magnetic_order": "ferromagnetic", "kind_of_order_is_decided_in_this_method": false}, "notes_on_the_results": {"notes": ["They are fitted to E = −Σ J e·e over pairs of unit vectors, so a positive J favours parallel spins. There are 3 couplings, out to 6.8 Å, which take in those of longer bonds. The fit misses the energies by 0.00 meV per spin, where those energies span 0.84 meV per spin.", "All of one atom's couplings add up to: V +0.68 meV.", "In the model this order is stable against every small turn, so no spiral, canting or other order lies lower.", "The magnons are from linear spin-wave theory without anisotropy. Their stiffness is the geometric mean of three principal values that run from 3.5 to 20 meV Å².", "The remaining notes are on the crystal's structure and ground state.", "The crystal's structure is within 0.1 Å of space group I4/mmm.", "The crystal's relaxation began in space group Fm-3m with 9 atoms in the primitive cell, and didn't keep that symmetry.", "The magnetic order is undecided, since the lowest states are too close to rank with confidence.", "The gap depends on the order: in r²SCAN+U+rVV10 and on the same k-points, another state, with opposed spins and no net moment, has a gap that is 0.29 eV wider."]}, "run_times": {"this_property": ["r²SCAN+U+rVV10 single point, 12 runs (spin-polarised): from 8 s (18 atoms, 45 k-points) to 32 s (36 atoms, 24 k-points) on 16 vCPUs (Intel Xeon), summing to 3.2 min.", "UppASD, classical Heisenberg Monte Carlo temperature scan with the model's ground state and spin waves (1 spin and 6 couplings per cell, supercells of some thousands of spins): 14 s on 16 vCPUs (Intel Xeon).", "Together these used 55 vCPU-minutes."]}}